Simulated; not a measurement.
{"formula": "CoIrS4", "space_group": "P2_1/c", "property": "magnetic ground state among collinear orders", "method": {"name": "r²SCAN", "program": "dft", "known_error": "On metals of V to Ni other than oxides and halides in our tests, it told rightly whether a magnet has a net moment or is an antiferromagnet in 82 of 96, made strong magnets' net moments 14% too large on average, and gave moments to 13 of 22 that have no magnetic order. Its competing phases and elements may have used any of our builds. Put on one zero, their energies agreed within 0.13 meV per atom in nine of ten, but about one magnetic run in fifty ended in another state."}, "notes": ["The moments are spins alone, and a site's is that within a sphere whose radius is about 0.4 of its atom's shortest bond.", "A label such as S1 counts that element's sites, in the structure's order.", "The values with spin–orbit coupling rest on a further run, with no atom moved and the spins started along c. All the others leave it out.", "The polarisation is averaged over about 0.1 eV.", "Moments that are too large can reverse the polarisation's sign, as they do in iron.", "In our tests r²SCAN made most magnetic metals' net moments too large, a few by over half. A weak moment can be several times too large, and even a large one may not be real.", "Without a U, r²SCAN can turn an insulating sulfide or selenide with moments into a metal, as r²SCAN did GaV₄S₈ in our tests, though most such metals had no gap in HSE06 either."], "caution": "Some of these results are doubtful; see the notes after them.", "values": {"magnetic_order": "ferromagnetic", "kind_of_order_is_decided_in_this_method": true, "net_moment_μB_per_formula_unit": 1.92, "magnetisation_T": 0.25, "site_moments_μB": {"Co": 1.68, "Ir": 0.07, "S1": 0.03, "S2": 0.03}, "spin_polarisation_at_fermi_level_percent": 49, "with_spin_orbit": {"sizes_of_spin_moments_μB": {"Co": 1.67}, "net_spin_moment_μB_per_formula_unit": 1.91}, "without_it_on_the_same_k_points": {"sizes_of_spin_moments_μB": {"Co": 1.67}, "net_spin_moment_μB_per_formula_unit": 1.92}, "list_of_orders": [{"order": "parallel spins", "energy_meV_per_magnetic_atom": 0}, {"order": "spins opposed in none of the Co–Co pairs at 3.98 Å and half at 5.66 Å", "energy_meV_per_magnetic_atom": 9.1}, {"order": "spins opposed in none of the Co–Co pairs at 3.98 Å and all at 5.66 Å", "energy_meV_per_magnetic_atom": 15.8}, {"order": "spins opposed in all of the Co–Co pairs at 3.98 Å and none at 5.66 Å", "energy_meV_per_magnetic_atom": 33}]}, "structure": {"cell": {"a": 5.655, "b": 5.635, "c": 5.634, "beta": 89.89}, "sites": [["Co", "2a", 0, 0, 0], ["Ir", "2d", 0.5, 0, 0.5], ["S", "4e", 0.1072, 0.11, 0.389], ["S", "4e", 0.3836, 0.613, 0.3871]], "relaxed_in": "r²SCAN", "starting_structure": "a calculated one from the Alexandria database"}, "ground_state": {"method": "r²SCAN", "program": "dft", "energy_above_hull_meV_per_atom": 20}, "notes_on_the_results": {"notes": ["By their coarse meshes of k-points, the list's energies can be several meV off.", "This is the lowest state found from 17 collinear starts. The list's distances and energies, per Co, are from rougher runs with fewer k-points, on the structure relaxed from parallel spins. With the full k-points, and relaxed only where that promised a gain, the best other state of short period (spins opposed in none of the pairs at 3.98 Å and all at 5.66 Å) lies 15.8 meV per Co higher. An order that turns over less often, as with two layers up and two down, or unevenly, as with one spin in four, lies closer to parallel spins, at +7.7 meV per Co with the full k-points, but isn't counted as the best other state. The list leaves out further states, from +34 up."]}}